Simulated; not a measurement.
{"formula": "Ti2Ni9Ir", "space_group": "C2/m", "property": "Mössbauer parameters", "of": {"nucleus": "193Ir"}, "method": {"name": "r²SCAN", "program": "dft", "known_error": "These runs use the DFT code's usual PAW data, as the ground state did."}, "notes": ["The hyperfine field rests on the calculated magnetic order, leaves out its orbital and dipolar parts, which can be as large, and isn't given as a value. It has hardly been tested at this nucleus, and may be several times off.", "Spin–orbit coupling is left out, which can move the gradients at and beside Ir. In our tests it moved some heavy elements' by next to nothing, and Bi's in Bi₂Se₃ by over half.", "The gradients are those of the magnetic state, whose order, uneven filling of the orbitals or slight distortion can give a site a gradient or an asymmetry that the structure's symmetry forbids."], "caution": "The crystal's structure or ground state is in some doubt; see the notes after the results.", "values": {"sites": {"Ir": {"isomer_shift_mm_per_s": 1.24, "quadrupole_splitting_mm_per_s": 1.71, "Vzz_1e21_V_per_m2": 11.1, "asymmetry": 0.15, "Vzz_axis": "towards a neighbouring Ti", "contact_hyperfine_field_T": null}}}, "structure": {"cell": {"a": 10.721, "b": 3.593, "c": 7.987, "beta": 116.65}, "sites": [["Ti", "4i", 0.4154, 0, 0.7531], ["Ni", "2a", 0, 0, 0], ["Ni", "4i", 0.0863, 0, 0.7567], ["Ni", "4i", 0.1688, 0, 0.504], ["Ni", "4i", 0.2496, 0, 0.2476], ["Ni", "4i", 0.3298, 0, -0.0004], ["Ir", "2d", 0, 0.5, 0.5]], "relaxed_in": "r²SCAN", "starting_structure": "a calculated one from the Alexandria database"}, "ground_state": {"method": "r²SCAN", "program": "dft", "energy_above_hull_meV_per_atom": 54, "magnetic_order": "ferromagnetic", "kind_of_order_is_decided_in_this_method": false}, "notes_on_the_results": {"notes": ["The parameters are for atoms at rest. Velocities are for the γ ray of 73 keV. The splitting has the sign of eQVzz, for the ground level's tabulated quadrupole moment Q of +751 mb (Stone, IAEA, INDC(NDS)-0833, 2021).", "At Ir the calculation gives a contact hyperfine field of −26.0 T, counted as positive along the crystal's net spin moment.", "By Löwdin's projections in the DFT code, Ir's d orbitals hold 8.08 electrons, and dxy + dx²−y² − (dxz + dyz)/2 − dz² is −0.04, with z along the axis of Vzz. These counts move charge from anions to cations, so they compare only between sites with like neighbours, and to about 0.03 electron. A positive imbalance makes Vzz more positive, but uneven p orbitals, which aren't counted, often outweigh it.", "The isomer shift is against Ir metal, from the density at the nucleus by a straight line that is fitted to the measured shifts of 7 sites. So few sites make the known error itself unsure, and five of them are complex ions, which we calculated in salts of our own choice.", "The remaining notes are on the crystal's structure and ground state.", "The magnetic order is undecided, since the lowest states are too close to rank with confidence. DFT often gives a metal weak moments that the real one lacks, so this one's may not be real."]}, "run_times": {"this_property": ["r²SCAN single point with electric field gradients (12 atoms, 1,470 k-points, spin-polarised): 3.6 min on 16 vCPUs (Intel Xeon).", "r²SCAN single point with electric field gradients on a coarser k-mesh as a check (12 atoms, 735 k-points, spin-polarised): 2.0 min on 16 vCPUs (Intel Xeon).", "r²SCAN single point (12 atoms, 735 k-points, spin-polarised): 2.1 min on 16 vCPUs (AMD EPYC).", "Together these used 2.1 vCPU-hours."]}}